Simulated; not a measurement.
{"step": "CCCCC* → CCCC* + C*", "face": "TaSi₂(10-12)", "about": "Part of a survey of atoms and small clusters of C, B, Si and P, some with N or O, which a precursor or co-reactant might leave in the thermal atomic layer deposition of TaSi2 on itself. The slab was cut from the crystal at rev-vdW-DF2's lattice (a = 4.800, c = 6.586 Å), and is 7.6 Å thick, with its lowest 52% of atoms held and Si outermost. In rev-vdW-DF2 it had the lowest surface energy of 24 endings of 6 low-index faces that aren't polar, each in its smallest cell, at chemical potentials midway between those of the film's equilibria with its two neighbouring solids. In rev-vdW-DF2's tests of this slab with Cl, CO and an adatom, a finer k-mesh than the energies' moved an energy of adsorption by up to 0.009 eV (0.6%), a wider cell (where the site was the same) by 0.01 eV (0.7%), and more held layers by 0.06 eV (3.8%), where the percentages are of those energies' mean size.", "method": "Plane-wave PAW DFT in our DFT code. rev-vdW-DF2 made the structures and vibrations, from starts that learned potentials proposed, and r²SCAN+rVV10, optB88-vdW and RPBE are single points on those structures. optB88-vdW is close kin to rev-vdW-DF2, so their agreement shows little, and RPBE has no dispersion, so it binds large fragments too weakly. A star marks what is adsorbed. Each fragment is alone in its cell on a clean face, where a film that grows is crowded and rough. Energies are electronic, with no zero-point energy unless they say so. The slab is Ta27Si60, with its lowest 45 atoms held, in a cell of 1.53 nm² by 22.5 Å, with a dipole correction. Its k-mesh is 2×2 shifted for structures and 3×3 shifted for energies, which are extrapolated from a Gaussian smearing of 0.2 eV. Each energy had a search for lower electronic states. rev-vdW-DF2's also tested for a magnet, and the other methods have spin only where it found one. Wavenumbers are with the slab held still, so by the reduced mass the stretch of a bond to one of its atoms is too low, by up to about half where that atom is much the lighter. Reactants and products are each at their lowest found, and apart, from runs that aren't among those timed here. Atoms count as bonded within 1.22 times the sum of their covalent radii plus 0.1 Å, and hollows of different stacking aren't told apart.", "search": "The learned potential PET-MAD began 18 scans and 40 guesses with the bonds half made, and refined the lowest, which it also tried at 24 other places. Another learned potential climbed from 32 copies of the lowest tops. DFT tried 3 of the lowest paths, and a lower one may exist. Moves between sites and conformers are taken to be faster than the step. One calculator jumped between all these structures, which is the likely cause of any warning on its trajectory's energy.", "known_errors": ["Against 15 barriers of small molecules on Ru, Rh, Ir and NiAl, derived from measurements (three are those of functionals that match molecular beams, one of them RPBE), the mean absolute error was 0.41 eV (46% of the mean size) in rev-vdW-DF2, 0.50 (55%) in r²SCAN+rVV10, 0.35 (39%) in optB88-vdW and 0.16 (18%) in RPBE. On average rev-vdW-DF2 put the 7 from the gas 0.56 eV (77%) too low, the 5 splittings on the surface 0.29 eV (31%) too low and the 3 recombinations 0.28 eV (22%) too high. In rev-vdW-DF2, 29 differences between them of over 0.2 eV (0.87 on average) were 58% off, and 86% had the right sign. So rev-vdW-DF2 missed our pass mark (0.2 eV and 25%, with differences under 50% off and 85% right in sign). RPBE met it. Trends between faces are barely tested. No measured case had a halogen, a precursor or a large ligand, or was on Mo or a silicide.", "No measured case had B, Si, P, a bare cluster or a C–C scission, and the error in an energy of formation grows with each atom.", "A random 162 steps were searched again on PET-MAD alone, about three times as hard and from another seed. In rev-vdW-DF2 its top was over 0.1 eV lower (about 14% of a typical barrier) in 24, and that much higher in 11. Only 10 of the lower ones were converged saddles that lead to the products, and those were at most 0.5 eV lower.", "As a test of the program alone, VASP made r²SCAN+rVV10 single points on the same structures for 1099 steps of smaller fragments without spin. Its barriers differed from our DFT code's by a mean 0.004 eV (0.6% of their mean size), and by at most 0.03."], "outcome": "The top is a saddle that was converged on DFT's forces, with a negative curvature along its mode. DFT relaxations from its two sides gave the structures before and after it. Those could stop at 0.05 eV/Å, so either may be a shelf and no true minimum.", "top_above_the_reactants_eV": {"rev-vdW-DF2": 1.27, "r²SCAN+rVV10": 1.32, "optB88-vdW": 1.26, "RPBE": 1.4, "range": "0.14 eV, 11% of their mean size (0.06 eV without RPBE)"}, "reaction_energy_eV": {"rev-vdW-DF2": -0.37, "r²SCAN+rVV10": -0.51, "optB88-vdW": -0.47, "RPBE": -0.28, "range": "0.23 eV, 56% of their mean size (0.14 eV without RPBE)", "signs": "agree"}, "rates": {"about": "By transition-state theory, at kT/h over the highest in free energy of the top and the two sides, with no tunnelling, diffusion or count of equivalent paths. Where two fragments meet, a constant is per site, and is to be multiplied by both coverages. The adsorbate's atoms vibrate harmonically on a rigid slab, with imaginary modes and those under 50 cm⁻¹ raised to that, which understates the entropy of what is loosely bound.", "°C": [200, 300, 400], "forward": {"rev-vdW-DF2_zero_point_change_to_the_top_eV": -0.03, "rev-vdW-DF2_prefactor_over_the_top_at_300_°C_per_s": "7.3e+12", "log10_rate_constant_per_s": {"rev-vdW-DF2": [-0.5, 1.9, 3.6], "r²SCAN+rVV10": [-1.0, 1.5, 3.2], "optB88-vdW": [-0.3, 2.0, 3.6], "RPBE": [-1.8, 0.8, 2.6], "range": [1.5, 1.2, 1.0], "range_without_RPBE": [0.7, 0.5, 0.4]}}, "backward": {"rev-vdW-DF2_zero_point_change_to_the_top_eV": -0.03, "rev-vdW-DF2_prefactor_over_the_top_at_300_°C_per_s": "1.0e+13", "log10_rate_constant_per_s": {"rev-vdW-DF2": [-4.2, -1.1, 1.0], "r²SCAN+rVV10": [-6.2, -2.8, -0.4], "optB88-vdW": [-5.1, -1.9, 0.3], "RPBE": [-4.6, -1.5, 0.7], "range": [2.0, 1.7, 1.4], "range_without_RPBE": [2.0, 1.7, 1.4]}}}, "in_rev-vdW-DF2": {"apart": {"CCCCC*": "C to 2 Si and 1 Ta; C to 1 Ta; C to 1 Si and 1 Ta (×2); C to 1 Si and 2 Ta", "C*": "C to 1 Si and 2 Ta", "CCCC*": "C to 2 Si and 1 Ta (×2); C to 1 Si and 1 Ta; C to 2 Ta"}, "along_the_path": {"before": {"eV_against_the_top_on_the_structures_mesh": -1.18, "parting_C4–C5_Å": 1.46, "bonded": "C to 2 Si and 1 Ta; C to 1 Si and 1 Ta (×2); C to 2 Ta; C to 2 Si and 2 Ta"}, "top": {"eV_against_the_top_on_the_structures_mesh": 0.0, "parting_C4–C5_Å": 2.23, "bonded": "C to 2 Si and 1 Ta; C to 1 Si and 1 Ta (×2); C to 2 Ta; C to 2 Si and 2 Ta"}, "after": {"eV_against_the_top_on_the_structures_mesh": -1.11, "parting_C4–C5_Å": 2.98, "bonded": "C to 2 Si and 1 Ta; C to 1 Si and 1 Ta (×2); C to 1 Si and 2 Ta; C to 3 Si and 2 Ta"}}, "at_the_top": {"bonds_to_the_slab_Å": {"C1–Si(s)": [1.89, 1.89], "C1–Ta(s)": [2.34], "C2–Si(s)": [1.85], "C2–Ta(s)": [2.32], "C3–Si(s)": [1.92], "C3–Ta(s)": [2.31], "C4–Ta(s)": [2.02, 2.36], "C5–Si(s)": [1.86, 1.95], "C5–Ta(s)": [2.17, 2.43]}, "own_bonds_Å": {"C1–C2": 1.44, "C2–C3": 1.46, "C3–C4": 1.4}, "bader_charge_e": -5.61, "bader_charges_e": {"C1": -1.51, "C2": -0.83, "C3": -0.74, "C4": -0.7, "C5": -1.82}, "work_function_eV": {"clean": 4.94, "with_it": 4.8}, "d_band_centre_of_the_bonded_atoms_when_clean_eV": 0.58, "largest_move_of_a_slab_atom_Å": 1.0, "wavenumbers_cm-1": "264i 348 388 405 420 454 501 563 608 652 686 858 1104 1210 1298", "structure_Å": "C1 0.00 0.00 0.25; C2 0.20 1.39 0.53; C3 1.54 1.94 0.38; C4 2.53 1.01 0.07; C5 4.02 2.45 -0.76; Ta(s) 0.91 1.02 -1.64; Si(s) -1.68 -0.29 -0.57; Si(s) 1.35 -1.25 -0.16; Si(s) -1.28 2.46 0.25; Si(s) 1.82 3.61 -0.53; Ta(s) 3.88 0.05 -1.09; Si(s) 3.38 2.09 -2.56; Ta(s) 4.12 4.46 -1.54; Si(s) 5.57 1.96 0.15"}}, "notes_on_the_results": {"doubts": ["C* moves an atom of the slab by 0.83 Å, so it doesn't simply lie on the face as that was cut.", "The top moves an atom of the slab by 1.0 Å, so it doesn't simply lie on the face as that was cut."]}, "run_times": ["a search for a fragment's poses with the learned potential PET-MAD (92 atoms): 936 s on 16 vCPUs (Intel Xeon).", "a search for a step's saddles with the learned potential PET-MAD (92 atoms): 531 s on 16 vCPUs (AMD EPYC).", "rev-vdW-DF2 search for a saddle and its ends in our DFT code, with the learned potential PET-MAD choosing the steps, 2 runs (92 atoms): 607 to 1,132 s each on 16 vCPUs (AMD EPYC).", "rev-vdW-DF2 relaxation of a slab in our DFT code (87 atoms): 36 s on 16 vCPUs (AMD EPYC).", "rev-vdW-DF2 single point on a slab in our DFT code, with a search for lower electronic states, 3 runs (87 to 92 atoms): 24 to 812 s each on 16 vCPUs (AMD EPYC, Intel Xeon).", "r²SCAN+rVV10 single point on a slab in our DFT code, with a search for lower electronic states, 2 runs (87 to 92 atoms): 109 to 631 s each on 16 vCPUs (AMD EPYC, Intel Xeon).", "optB88-vdW single point on a slab in our DFT code, with a search for lower electronic states, 2 runs (87 to 92 atoms): 45 to 60 s each on 16 vCPUs (AMD EPYC).", "RPBE single point on a slab in our DFT code, with a search for lower electronic states, 2 runs (87 to 92 atoms): 39 to 104 s each on 16 vCPUs (AMD EPYC).", "searches for saddles and their ends with a learned potential, and not DFT (92 atoms): 28 s on one shared H100.", "rev-vdW-DF2 force constants of an adsorbate by finite differences in our DFT code (92 atoms): 549 s on 16 vCPUs (AMD EPYC)."]}